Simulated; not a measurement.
{"material": "amorphous La₀.₉Ti₀.₁O₁.₅₅ on GaN", "family": "amorphous insulators on GaN and silicon carbide", "design": {"channel": "GaN", "host": "La", "guest": "Ti", "share": 0.1, "nitrogen": 0}, "what": "one cell of amorphous La₀.₉Ti₀.₁O₁.₅₅", "formula": "La32Ti4O56", "method": "Quenched from the melt with the learned potential PET-MAD, which also gave the vibrations, and relaxed with its cell in r²SCAN (our DFT code). The gap with vibrations is from one snapshot, so its difference from the gap at rest is noisy. A gap is at Γ. It passes over one filled level for every 20 anions, and up to as many empty ones that are spread over fewer than ten atoms. The optical permittivity is from r²SCAN in VASP.", "check_against_measurements": {"summary": "Barriers for holes were compared with 18 photoemission values from three groups, mostly of simple oxides on GaN. A change of insulator within one group's values was 0.63 eV off, against 1.03 eV for predicting no change, but among the metal oxides alone it was hardly better than predicting no change. Barriers for electrons failed the same check (1.6 eV off, no better than no change), and oxynitrides, the interface's own dipole and the other properties are unchecked.", "properties": {"barrier for holes": {"bar": "missed, with an error in a change of 0.63 eV, where 0.5 was allowed and predicting no change gives 1.03", "least_change_taken_as_resolved": "0.65 eV"}}, "failed": {"barrier for electrons": "an error in a change of 1.63 eV, against a bar of 0.50 and 1.60 for predicting no change"}}, "known_limit": "Against 12 measured cases on GaN and SiC, ten of this method's conduction edges were within about 0.8 eV, as often high as low. MgO's was about 3 eV too low, and that of an oxide of Al and Ti 1.5 eV too high. So a change in the barrier for electrons between insulators was no better than predicting none.", "caveats": ["By our own rule, a cell is partly crystallised if its cations' strongest Bragg peak is over half a perfect crystal's. Glassy ones have 0.15 to 0.4 of it, and some lie between.", "The hybrid's gaps of these glasses can miss those of real films by about 2 eV either way. Silica's is 9.9 eV against a measured 8.9 (Afanas'ev and Stesmans, 2000), and MgO's barriers on GaN are 2.3 eV for holes and 0.1 for electrons, against a measured 1.2 and 2.8 (Supardan and colleagues, 2019)."], "quench_ps": 13.8, "partly_crystallised": true, "density_g_cm3": 6.184, "optical_permittivity_zz": 4.426, "gap_ev": {"r2scan": 3.895, "hse06": 4.895, "dielectric_dependent_pbe0": 5.43, "dielectric_dependent_pbe0_with_vibrations": 5.351}, "cations": {"La": {"anions_around": 6.719, "median_bond_angstrom": 2.478}, "Ti": {"anions_around": 5.25, "median_bond_angstrom": 1.901}}, "largest_force_left_ev_angstrom": 0.05, "structure_from_learned_potential": {"lattice_angstrom": [[11.405, 0.0, 0.0], [0.0, 11.405, 0.0], [0.0, 0.0, 11.405]], "sites_fractional": [["O", 0.8267, 0.6837, 0.5608], ["O", 0.4794, 0.7122, 0.487], ["Ti", 0.4502, 0.6493, 0.0861], ["La", 0.0207, 0.0388, 0.9146], ["O", 0.8556, 0.2331, 0.4692], ["La", 0.5421, 0.8033, 0.3233], ["La", 0.9582, 0.5475, 0.6498], ["La", 0.4519, 0.3562, 0.0283], ["O", 0.1844, 0.0411, 0.2957], ["O", 0.285, 0.8776, 0.5028], ["O", 0.4082, 0.7843, 0.9886], ["O", 0.5117, 0.4998, 0.1714], ["O", 0.759, 0.043, 0.3146], ["La", 0.2658, 0.6604, 0.4697], ["La", 0.732, 0.4358, 0.8555], ["O", 0.555, 0.5703, 0.9394], ["O", 0.4413, 0.1925, 0.2392], ["O", 0.8214, 0.512, 0.0315], ["O", 0.1036, 0.3567, 0.6161], ["La", 0.1403, 0.3733, 0.8444], ["La", 0.078, 0.3757, 0.37], ["O", 0.3376, 0.5603, 0.9804], ["O", 0.4504, 0.4538, 0.5258], ["Ti", 0.7919, 0.3922, 0.4372], ["O", 0.6688, 0.4944, 0.399], ["O", 0.2064, 0.9959, 0.0147], ["O", 0.92, 0.4898, 0.431], ["La", 0.3643, 0.0678, 0.3996], ["O", 0.6295, 0.0233, 0.094], ["O", 0.1392, 0.1663, 0.7595], ["La", 0.6325, 0.598, 0.5747], ["O", 0.977, 0.8956, 0.2423], ["O", 0.7586, 0.7427, 0.2835], ["O", 0.6374, 0.7924, 0.6959], ["O", 0.8248, 0.6208, 0.7939], ["La", 0.9809, 0.0678, 0.357], ["La", 0.1853, 0.8598, 0.2006], ["O", 0.086, 0.2452, 0.991], ["O", 0.5911, 0.729, 0.1181], ["O", 0.2895, 0.3697, 0.1496], ["La", 0.118, 0.9085, 0.6142], ["Ti", 0.1924, 0.2202, 0.5863], ["O", 0.0245, 0.4634, 0.1852], ["O", 0.2763, 0.9046, 0.7515], ["La", 0.7046, 0.0688, 0.5042], ["La", 0.5129, 0.3056, 0.6354], ["La", 0.2248, 0.7426, 0.8743], ["O", 0.9171, 0.9198, 0.5167], ["O", 0.8598, 0.0491, 0.7638], ["La", 0.9147, 0.3168, 0.0924], ["La", 0.4373, 0.982, 0.0617], ["La", 0.2135, 0.1826, 0.1411], ["O", 0.8681, 0.0941, 0.0335], ["La", 0.193, 0.5566, 0.1587], ["La", 0.4183, 0.3903, 0.3425], ["La", 0.9362, 0.7369, 0.3946], ["O", 0.3898, 0.664, 0.7462], ["O", 0.0878, 0.1134, 0.5379], ["La", 0.6086, 0.7757, 0.8973], ["O", 0.3814, 0.1725, 0.9916], ["La", 0.9393, 0.6658, 0.9564], ["La", 0.697, 0.1039, 0.9003], ["O", 0.3681, 0.687, 0.2164], ["La", 0.8419, 0.8341, 0.7033], ["La", 0.3227, 0.0883, 0.8203], ["La", 0.4497, 0.86, 0.6368], ["La", 0.7944, 0.9084, 0.1472], ["O", 0.6597, 0.285, 0.0132], ["O", 0.781, 0.3486, 0.2615], ["O", 0.1186, 0.7256, 0.0493], ["La", 0.9044, 0.2295, 0.6716], ["O", 0.133, 0.7068, 0.3204], ["O", 0.7965, 0.8342, 0.9483], ["La", 0.647, 0.1914, 0.2233], ["O", 0.9278, 0.365, 0.8184], ["O", 0.2529, 0.2577, 0.4381], ["O", 0.5228, 0.9795, 0.8502], ["O", 0.687, 0.2342, 0.7399], ["La", 0.7093, 0.5513, 0.2], ["O", 0.0295, 0.2266, 0.2404], ["O", 0.0867, 0.5725, 0.8354], ["O", 0.5669, 0.4838, 0.7367], ["O", 0.586, 0.2197, 0.4509], ["O", 0.3678, 0.3856, 0.8178], ["O", 0.0303, 0.8445, 0.8078], ["O", 0.3465, 0.1599, 0.6273], ["Ti", 0.4373, 0.5359, 0.8254], ["O", 0.0879, 0.7019, 0.5709], ["O", 0.5405, 0.959, 0.4745], ["O", 0.778, 0.4201, 0.6013], ["O", 0.2419, 0.4941, 0.3573], ["O", 0.4024, 0.9278, 0.2514]]}, "structure_after_r2scan": {"lattice_angstrom": [[11.186, 0.033, -0.145], [0.033, 11.42, -0.1], [-0.145, -0.1, 11.633]], "sites_fractional": [["O", 0.8256, 0.6837, 0.5635], ["O", 0.476, 0.7106, 0.4829], ["Ti", 0.4563, 0.6504, 0.0758], ["La", 0.0227, 0.036, 0.9191], ["O", 0.8556, 0.2342, 0.4669], ["La", 0.5375, 0.8002, 0.3221], ["La", 0.9575, 0.5467, 0.6534], ["La", 0.4517, 0.3588, 0.0257], ["O", 0.1869, 0.0444, 0.2997], ["O", 0.2804, 0.8769, 0.5065], ["O", 0.4156, 0.779, 0.9726], ["O", 0.5136, 0.5054, 0.1674], ["O", 0.7557, 0.0417, 0.3108], ["La", 0.2662, 0.6537, 0.482], ["La", 0.7305, 0.4335, 0.8585], ["O", 0.554, 0.5656, 0.9376], ["O", 0.4376, 0.2067, 0.2433], ["O", 0.8205, 0.5141, 0.0324], ["O", 0.0992, 0.3606, 0.6162], ["La", 0.1407, 0.371, 0.8517], ["La", 0.0799, 0.3821, 0.3682], ["O", 0.3352, 0.5592, 0.9732], ["O", 0.4465, 0.4573, 0.5298], ["Ti", 0.7883, 0.3897, 0.4362], ["O", 0.6557, 0.4864, 0.3952], ["O", 0.209, 0.9914, 0.0277], ["O", 0.9141, 0.4906, 0.4303], ["La", 0.3719, 0.0776, 0.403], ["O", 0.6288, 0.0228, 0.0893], ["O", 0.1426, 0.1736, 0.7587], ["La", 0.6294, 0.5955, 0.5754], ["O", 0.9761, 0.8952, 0.2503], ["O", 0.7563, 0.7409, 0.2894], ["O", 0.6349, 0.7871, 0.6942], ["O", 0.8155, 0.6216, 0.7962], ["La", 0.985, 0.0731, 0.3568], ["La", 0.1852, 0.8588, 0.21], ["O", 0.0846, 0.2392, 0.9912], ["O", 0.5982, 0.7319, 0.1115], ["O", 0.2843, 0.3718, 0.1314], ["La", 0.1194, 0.9143, 0.6162], ["Ti", 0.1917, 0.2245, 0.5886], ["O", 0.0237, 0.4667, 0.187], ["O", 0.2751, 0.9094, 0.7556], ["La", 0.7082, 0.0646, 0.4967], ["La", 0.5133, 0.306, 0.6348], ["La", 0.2213, 0.7414, 0.8719], ["O", 0.9094, 0.9245, 0.5187], ["O", 0.8629, 0.0501, 0.7667], ["La", 0.9141, 0.3132, 0.0951], ["La", 0.4345, 0.9682, 0.0553], ["La", 0.2196, 0.1812, 0.1433], ["O", 0.8718, 0.0892, 0.0371], ["La", 0.1972, 0.5593, 0.1593], ["La", 0.4344, 0.3982, 0.3454], ["La", 0.9362, 0.7401, 0.4021], ["O", 0.3771, 0.6562, 0.7394], ["O", 0.0851, 0.1151, 0.5409], ["La", 0.6171, 0.766, 0.8914], ["O", 0.3905, 0.1676, 0.9934], ["La", 0.9385, 0.6652, 0.9563], ["La", 0.6966, 0.1022, 0.9017], ["O", 0.3701, 0.6994, 0.1994], ["La", 0.8423, 0.8365, 0.7018], ["La", 0.3318, 0.0945, 0.8173], ["La", 0.4497, 0.8633, 0.6377], ["La", 0.7921, 0.904, 0.1491], ["O", 0.6668, 0.2841, 0.0159], ["O", 0.7787, 0.3449, 0.2615], ["O", 0.1193, 0.7272, 0.05], ["La", 0.9022, 0.2286, 0.6713], ["O", 0.1347, 0.7053, 0.3281], ["O", 0.8007, 0.8359, 0.951], ["La", 0.643, 0.1883, 0.216], ["O", 0.9278, 0.366, 0.8136], ["O", 0.2502, 0.2612, 0.4452], ["O", 0.5271, 0.9786, 0.8428], ["O", 0.684, 0.2376, 0.7464], ["La", 0.7162, 0.5494, 0.203], ["O", 0.0325, 0.2292, 0.2417], ["O", 0.0843, 0.5713, 0.8349], ["O", 0.565, 0.4866, 0.7366], ["O", 0.5738, 0.2143, 0.4541], ["O", 0.369, 0.3783, 0.8144], ["O", 0.0285, 0.8419, 0.8098], ["O", 0.3492, 0.1559, 0.6265], ["Ti", 0.4314, 0.5326, 0.8215], ["O", 0.0864, 0.7028, 0.5774], ["O", 0.5416, 0.9551, 0.4778], ["O", 0.7727, 0.4176, 0.5966], ["O", 0.2514, 0.4951, 0.352], ["O", 0.4104, 0.939, 0.2497]]}, "run_times": ["r²SCAN and HSE06 on the channel's crystal in our DFT code (4 atoms): 11 s on 16 vCPUs (Intel Xeon).", "melt, quench and vibrations of the glass with PET-MAD, 6 runs (92 atoms): 1,781 to 1,910 s each on 4 vCPUs (AMD EPYC).", "r²SCAN relaxation of the glass in our DFT code, 6 runs (92 atoms): 167 to 620 s each on 16 vCPUs (AMD EPYC).", "levels of the glass in our DFT code, once with HSE06 and twice with dielectric-dependent PBE0, 6 runs (92 atoms): 241 to 458 s each on 16 vCPUs (AMD EPYC, Intel Xeon).", "melt and quench of the insulator on the channel with PET-MAD, 10 runs (274 atoms): 964 to 1,993 s each on 16 vCPUs (AMD EPYC).", "r²SCAN relaxation of the stack in our DFT code, 10 runs (364 atoms): 532 to 1,155 s each on 16 vCPUs (AMD EPYC, Intel Xeon)."]}